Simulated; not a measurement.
{"formula": "BaIr6Al12", "space_group": "R-3m", "property": "optical response and colour of a metal", "method": {"name": "r²SCAN", "program": "dft", "known_error": "In our tests on 21 metals, its reflectance near 633 nm missed the measured one by 4 percentage points in the median, but by 19 to 28 in copper, TiN and AuAl₂, and in an earlier test by 38 in VN."}, "notes": ["The spectrum is that of independent particles, without local fields or spin–orbit coupling. The free electrons' damping isn't calculated, but taken as 0.1 eV. The transitions between bands are smeared by 0.1 eV, and their lifetimes, which would smooth peaks and dips, are left out.", "A reflectance is a flat surface's at normal incidence, and the colour is that of its mirror reflection in daylight. They and ε are means over polarisations. The film is free-standing and has that mean ε, and the sunlight is AM1.5G. The sphere is far smaller than the wavelength, and a value for a range is a mean over photon energy. The dip is the lowest clear local minimum from 390 to 750 nm, and its place is only rough.", "The lowest plasmon is taken as the first energy at which ε₁ rises through zero with an ε₂ under 2, or under 5 if that zero is sharp. The strongest peak of energy loss can lie far higher. Over 8 eV ε₁ often grazes zero, so the plasmon can be many eV wide, and another zero could have counted. Its energy hasn't been tested against measurement."], "structure": {"cell": {"a": 11.493, "c": 8.56}, "sites": [["Ba", "3a", 0, 0, 0], ["Ir", "18h", 0.1362, 0.8638, 0.5973], ["Al", "18g", 0.379, 0, 0.5], ["Al", "18h", 0.0956, 0.9044, 0.3248]], "relaxed_in": "r²SCAN", "starting_structure": "a calculated one from the Alexandria database"}, "values": {"unscreened_plasma_energy_of_free_electrons_eV": 3.36, "least_unscreened_plasma_energy_over_polarisations_eV": 3.07, "polarisation_of_plasmon_and_onset": "across c", "lowest_plasmon_eV": 16.57, "interband_onset_eV": null, "reflectance_percent": {"450 nm": 44, "550 nm": 41, "633 nm": 37, "650 nm": 35}, "permittivity_at_633_nm": {"ε1": 7.3, "ε2": 10}, "dip_in_reflectance": {"wavelength_nm": 690, "reflectance_percent": 32}, "interband_ε2": {"0.5 eV": 55, "0.75 eV": 37, "1 eV": 29, "1.25 eV": 17, "1.5 eV": 11, "2 eV": 11, "3 eV": 14, "5 eV": 9.8}, "colour_CIELAB": {"L*": 70, "a*": -2, "b*": -3, "C*": 4}, "sunlight_absorbed_by_an_opaque_piece_percent": 49, "daylight_through_a_10_nm_film_percent": 33, "width_of_hyperbolic_range_eV": 0.0, "absorption_of_a_small_sphere_in_water_um2_per_um3": {"400 to 700 nm": 14, "700 to 1350 nm": 9.9}, "mean_interband_ε2_from_800_to_2500_nm": 27}, "ground_state": {"method": "r²SCAN", "program": "dft", "energy_above_hull_meV_per_atom": 32, "magnetic_order": "none"}, "notes_on_the_results": {"notes": ["The free electrons' plasma energy is 3.36 eV (3.5 across c and 3.1 along c). The plasmon is given for light polarised across c, where the crystal conducts best. That polarisation's ε₁ first rises through zero at 1.67 eV, but with an ε₂ of 9.5 that is too damped to count as a plasmon. The lowest zero that is sharp, or has little loss, is the plasmon at 16.57 eV.", "Up to 8 eV, the mean ε₂ of the transitions between bands has a local peak of 15 at 2.6 eV. For light polarised across c, the ε₂ of the transitions between bands is already over 1 at 0.3 eV, the lowest energy that is looked at, so no onset is given. A clear window, in which it stays under 1 just above the plasmon, is looked for only where the plasmon lies under 5 eV.", "Between 0.5 and 5 eV, a small sphere of it in water absorbs with its most prominent peak at 1.64 eV, where its cross-section for each volume is 18 μm² per μm³ and ε is −0.76 + 6.7i. By 5 eV that cross-section has risen further, to 47. The sphere's plasmon needs ε₁ near −3.5 and a small ε₂.", "From 4.85 eV to 5.23 eV, ε₁ is negative for one polarisation and positive for another, and that is the widest of several such stretches. But to count as hyperbolic it has to be larger in size than ε₂ in both, and no such range is 0.05 eV wide. Within that stretch it comes nearest at 5.04 eV, where ε is 0.69 + 9.3i across c and −0.82 + 11i along c."]}, "run_times": {"this_property": ["r²SCAN single point with independent-particle optics (19 atoms, 6×6×6 k-mesh, 208 bands, k·p interpolation between the k-points): 52 s on 16 vCPUs (AMD EPYC)."]}}